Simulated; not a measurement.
{"formula": "Zr2Ni4AlSi3", "space_group": "P-4m2", "property": "Bader charges", "method": {"name": "r²SCAN, with Bader's analysis of the density", "program": "our DFT code", "known_error": "In our tests on over 100 crystals, our DFT code's and VASP's mean charges of an element differed by 0.01 e in the median, and by about 0.3 e at most, in perchlorates, where our DFT code's match a calculation with all the electrons."}, "notes": ["Sites are numbered by element in the order of the structure's list, and are given only where an element's atoms differ by 0.05 e or more.", "A Bader charge is not an oxidation state: in a salt it's usually smaller, and in an alloy it also counts how the atoms share the space.", "Our own script averages the atoms' charges, and gives any maximum of the density on a bond between two like atoms of a non-metal or metalloid to those atoms.", "Electrons between the atoms, as in an electride, count as an atom's unless the density has a maximum there."], "values": {"mean_charges_e": {"Zr": 1.71, "Ni": -1.26, "Al": 1.91, "Si": -0.09}, "charges_of_unlike_sites_e": {"Ni1": -0.67, "Ni2": -0.66, "Ni3": -1.86, "Si1": -0.25, "Si2": -0.01}, "mean_basin_volumes_Å3": {"Zr": 13.8, "Ni": 15.5, "Al": 5.8, "Si": 14.1}}, "structure": {"cell": {"a": 3.816, "c": 9.457}, "sites": [["Zr", "2g", 0, 0.5, 0.2448], ["Ni", "1a", 0, 0, 0], ["Ni", "1b", 0.5, 0.5, 0], ["Ni", "2g", 0, 0.5, 0.636], ["Al", "1c", 0.5, 0.5, 0.5], ["Si", "1d", 0, 0, 0.5], ["Si", "2g", 0, 0.5, 0.8676]], "relaxed_in": "r²SCAN", "starting_structure": "a calculated one from the Alexandria database"}, "ground_state": {"method": "r²SCAN", "program": "our DFT code", "energy_above_hull_meV_per_atom": 37, "magnetic_order": "none"}, "run_times": {"this_property": ["Our DFT code, r²SCAN single point with Bader charges (10 atoms, 648 k-points): 50 s on 4 vCPUs (AMD EPYC)."]}}